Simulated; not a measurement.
{"formula": "SrRhSn2", "space_group": "Cmcm", "property": "Bader charges", "method": {"name": "r²SCAN, with Bader's analysis of the density", "program": "our DFT code", "known_error": "In our tests on over 100 crystals, our DFT code's and VASP's mean charges of an element differed by 0.01 e in the median, and by about 0.3 e at most, in perchlorates, where our DFT code's match a calculation with all the electrons."}, "notes": ["A Bader charge is not an oxidation state: in a salt it's usually smaller, and in an alloy it also counts how the atoms share the space.", "Our own script averages the atoms' charges, and gives any maximum of the density on a bond between two like atoms of a non-metal or metalloid to those atoms.", "Electrons between the atoms, as in an electride, count as an atom's unless the density has a maximum there.", "The values leave out spin–orbit coupling."], "values": {"mean_charges_e": {"Sr": 1.36, "Rh": -1.11, "Sn": -0.13}, "mean_basin_volumes_Å3": {"Sr": 19.7, "Rh": 23.4, "Sn": 27.4}}, "structure": {"cell": {"a": 4.385, "b": 11.728, "c": 7.618}, "sites": [["Sr", "4c", 0, 0.058, 0.25], ["Rh", "4c", 0, 0.7856, 0.25], ["Sn", "8f", 0, 0.3422, 0.0507]], "relaxed_in": "r²SCAN", "starting_structure": "a calculated one from the Alexandria database"}, "ground_state": {"method": "r²SCAN", "program": "our DFT code", "energy_above_hull_meV_per_atom": 0, "magnetic_order": "none"}, "run_times": {"this_property": ["Our DFT code, r²SCAN single point with Bader charges (8 atoms, 540 k-points): 37 s on 4 vCPUs (AMD EPYC)."]}}